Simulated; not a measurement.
{"formula": "GdTiO3", "space_group": "Pnma", "property": "dielectric response", "method": {"name": "PBEsol+U (U = 4 eV on Ti) perturbation theory, at 0 K, in its magnetic order", "program": "dft", "known_error": "In our tests of PBEsol on magnetic insulators, nearly all with a U, the electronic permittivity was typically 17% above the measured one (17 crystals, whose mean errors ran from 5 to 40%), and the static one typically 15% off, mostly too high, and at worst by about 43% (19, many measured at room temperature)."}, "notes": ["The indices and the reflectance, at normal incidence, hold well below the gap and above the vibrations, and the polarisability is by Clausius and Mossotti's relation. A single permittivity is a mean over directions, and the single index and the reflectance follow from the mean electronic permittivity. The principal indices are listed lowest first, and the birefringence is their spread.", "Tensors have x along a and y in the plane of a and b, and a Born tensor is that of the atom at its site's listed position, with a row for each direction of the field. An element's sites are numbered in the structure's order.", "The listed frequencies are harmonic, at Γ and transverse, with each degenerate set given once. Stability away from Γ wasn't calculated.", "The remaining notes are on the crystal's structure and ground state.", "In our tests on oxides, the gap in r²SCAN with a U missed measured ones by 0.5 eV on average, and was about as often too wide as too narrow.", "r²SCAN+U can choose the wrong magnetic order, or give one to a crystal that really has none."], "caution": "The crystal's structure or ground state is in some doubt; see the notes after the results.", "structure": {"cell": {"a": 5.745, "b": 7.659, "c": 5.391}, "sites": [["Gd", "4c", 0.0733, 0.25, 0.478], ["Ti", "4a", 0, 0, 0], ["O", "4c", 0.4644, 0.25, 0.6156], ["O", "8d", 0.1921, 0.5551, 0.6934]], "relaxed_in": "r²SCAN+U (U = 1.4 eV on Ti)", "starting_structure": "a calculated one from the Materials Project"}, "values": {"static_permittivity": 20.7, "electronic_permittivity": 5.8, "ionic_permittivity": 14.9, "refractive_index": 2.41, "principal_refractive_indices": [2.381, 2.413, 2.428], "birefringence": 0.046, "reflectance_below_the_gap": 0.171, "electronic_polarisability_Å3_per_formula_unit": 8.64, "static_permittivity_tensor": [[18.2, 0, 0], [0, 23.5, 0], [0, 0, 20.4]], "electronic_permittivity_tensor": [[5.89, 0, 0], [0, 5.67, 0], [0, 0, 5.82]], "born_charges_e": [{"site": "Gd", "mean": 4.13, "tensor": [[4.18, 0, 0.16], [0, 3.96, 0], [0.31, 0, 4.24]]}, {"site": "Ti", "mean": 3.56, "tensor": [[3.44, -0.12, -0.27], [-0.23, 3.69, -0.29], [-0.14, -0.11, 3.54]]}, {"site": "O1", "mean": -2.65, "tensor": [[-2.04, 0, -0.58], [0, -3.31, 0], [-0.55, 0, -2.59]]}, {"site": "O2", "mean": -2.52, "tensor": [[-2.79, 0.21, 0.43], [0.16, -2.17, 0.06], [0.49, -0.01, -2.59]]}], "infrared_active_frequencies_cm-1": [108, 120, 153, 178, 194, 203, 264, 291, 299, 311, 311, 327, 336, 339, 359, 375, 400, 411, 437, 483, 486, 500, 521, 523, 529], "permittivity_that_each_adds": [0.14, 0.07, 3.13, 2.29, 0.03, 1.22, 0.2, 0.14, 0.3, 1.14, 0.34, 0.16, 0.19, 0.03, 1.74, 1.02, 0.06, 1.3, 0.18, 0.03, 0.0, 0.47, 0.42, 0.31, 0.0], "other_optical_frequencies_cm-1": [87, 104, 105, 113, 125, 127, 158, 170, 223, 229, 251, 267, 269, 282, 289, 289, 311, 346, 373, 383, 386, 422, 426, 448, 482, 486, 493, 499, 516, 613, 621, 651], "highest_polar_longitudinal_frequency_cm-1": 649}, "ground_state": {"method": "r²SCAN+U", "program": "dft", "energy_above_hull_meV_per_atom": 0, "magnetic_order": "ferrimagnetic"}, "notes_on_the_results": {"notes": ["Perturbation theory here doesn't take r²SCAN+U with spin, so the crystal was relaxed again in PBEsol+U, with a U of 4 eV on Ti. These results are for that crystal, and the structure that is given is the one from which it began. The new cell is 0.8% smaller, and its gap on the k-mesh is 1.60 eV.", "Of the 14.9 that the ions add to the mean permittivity, 3.13 comes from the vibration at 153 cm⁻¹ (kinetic energy 48% O, 30% Gd and 22% Ti), 2.29 from that at 178 cm⁻¹ (39% O, 34% Gd and 27% Ti) and 1.74 from that at 359 cm⁻¹ (51% Ti and 48% O). The lowest vibration that adds 0.1 or more is at 108 cm⁻¹ (85% Gd and 11% Ti), and adds 0.14. The polar vibrations' mean frequency, weighted by what each adds and taken over inverse squares, is 218 cm⁻¹.", "The lowest optical vibration's kinetic energy is 90% Gd, and the highest one's 100% O.", "The structure's symmetry forbids piezoelectricity.", "The remaining notes are on the crystal's structure and ground state.", "The lowest calculated mixture of competing phases rests on the fitted energy of Ti, with which that metal's compounds are usually off by 0.1 eV for each of its atoms, and seldom by over 0.3. Alloys and other metal-rich compounds of Ti are left out in r²SCAN+U, and one of them might lower the mixture."]}, "run_times": {"this_property": ["PBEsol+U single point, 4 runs (20 atoms, spin-polarised): from 6 s (24 k-points, light settings) to 13 s (36 k-points) on 4 vCPUs (AMD EPYC), summing to 39 s.", "PBEsol+U single point (20 atoms, 180 k-points, spin-polarised): 42 s on 16 vCPUs (AMD EPYC).", "PBEsol+U search for the lowest filling of the orbitals, 2 runs (20 atoms, 18 k-points, spin-polarised, light settings): 6 to 63 s each on 4 vCPUs (AMD EPYC).", "PBEsol+U relaxation (20 atoms, 36 k-points, spin-polarised, 6 steps): 54 s on 4 vCPUs (AMD EPYC).", "PBEsol+U single point with band energies, 2 runs (20 atoms, 180 k-points, spin-polarised): 43 s (bands at 30 k-points) and 54 s (bands at 74 k-points) on 16 vCPUs (AMD EPYC).", "PBEsol+U DFPT Γ-point phonons, permittivity and Born charges with their ground state (20 atoms, 72 k-points, 288-point k-mesh for the field's response in a reduced basis, spin-polarised): 31 min on 16 vCPUs (AMD EPYC).", "Together these used 8.9 vCPU-hours."]}}